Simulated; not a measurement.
{"formula": "CuInSn2", "space_group": "R3m", "property": "plasma frequency and Fermi velocity", "method": {"name": "r²SCAN", "program": "The DFT code and BoltzTraP2 26.3.1", "known_error": "In our tests on 28 metals, its plasma frequencies missed the measured ones by 13% in the median and were mostly too high, most of all in the magnets Fe and FeSn, at 1.7 and 2.6 times the measured."}, "notes": ["BoltzTraP2 interpolated the bands from 564 irreducible k-points. The sums over the Fermi surface are at 300 K, without spin–orbit coupling. The plasma frequency is Drude's, unscreened. All electrons are taken to have one mean free path λ, which isn't calculated. Correlations that make electrons heavier are left out.", "The remaining notes are on the crystal's structure and ground state.", "r²SCAN puts grey tin, the reference for Sn, about 0.1 eV per atom too far below white tin, the metal (against the real difference in Mehl et al., arXiv:2010.07168). So a metal's formation energy can be about 0.1 eV too high for each Sn atom, as our fit to measured intermetallics also finds, with a wide scatter. That changes its energy above the hull only where elemental Sn is a competing phase."], "values": {"plasma_frequency_eV": 6.76, "rms_fermi_velocity_1e5_m_per_s": 11.3, "resistivity_times_mean_free_path_1e-16_ohm_m2": 12.6, "lowest_plasma_frequency_eV": 6.15, "highest_plasma_frequency_eV": 7.04, "resistivity_times_mean_free_path_along_best_axis_1e-16_ohm_m2": 11.7, "resistivity_times_mean_free_path_along_worst_axis_1e-16_ohm_m2": 14.9}, "structure": {"cell": {"a": 4.219, "c": 18.932}, "sites": [["Cu", "3a", 0, 0, 0], ["In", "3a", 0, 0, 0.1581], ["Sn", "3a", 0, 0, 0.3856], ["Sn", "3a", 0, 0, 0.6029]], "relaxed_in": "r²SCAN", "starting_structure": "a calculated one from the Alexandria database"}, "ground_state": {"method": "r²SCAN", "program": "dft", "energy_above_hull_meV_per_atom": 131, "magnetic_order": "none"}, "notes_on_the_results": {"notes": ["The plasma frequency is 7.04 eV in the ab plane and 6.15 along c, with a root mean square of 6.76. On their own k-mesh, these sums have 0.33 states per eV and atom at the Fermi level.", "The resistivity times λ is 11.7 × 10⁻¹⁶ Ω m² in the ab plane and 14.9 along c, with a harmonic mean of 12.6."]}, "run_times": {"this_property": ["r²SCAN single point with band energies, 4 runs (4 atoms, 500 k-points): from 19 s (bands at 320 k-points) to 31 s (bands at 264 k-points) on 4 vCPUs, summing to 94 s.", "r²SCAN single point with band energies (4 atoms, 500 k-points, bands at 564 k-points): 17 s on 16 vCPUs (AMD EPYC).", "BoltzTraP2, band interpolation and Boltzmann transport, 3 runs (4 atoms, 5 bands): from 11 s (98 irreducible k-points) to 15 s (564 irreducible k-points) on 4 vCPUs (AMD EPYC), summing to 37 s.", "Together these used 13 vCPU-minutes."]}}